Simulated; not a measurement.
{"formula": "K3La2PaS6", "space_group": "C2/m", "property": "magnetic ground state among collinear orders", "method": {"name": "r²SCAN+rVV10", "program": "dft", "known_error": "On compounds of Ce, Yb and the actinides in our tests, it told rightly whether a magnet has a net moment or is an antiferromagnet in 29 of 41, and gave moments to 30 of 43 that have no magnetic order. Its competing phases and elements may have used any of our builds. Put on one zero, their energies agreed within 0.13 meV per atom in nine of ten, but about one magnetic run in fifty ended in another state."}, "notes": ["The moments are spins alone, and a site's is that within a sphere whose radius is about 0.4 of its atom's shortest bond.", "The values with spin–orbit coupling rest on a further run, with no atom moved and the spins started along c. All the others leave it out.", "Few compounds of Pa have been made, so a missing competing phase is likelier than usual.", "A partly filled 5f shell has several states in r²SCAN, and a calculation can end in one that is up to 0.1 eV per atom above the lowest, with another gap and another ranking of the magnetic orders.", "The moments on protactinium are the spins alone, without the orbital moment, which opposes the spin and is usually as large or larger. The real moments on protactinium, and their order, may be quite different, or they may vanish.", "r²SCAN puts the filled 5f levels of protactinium too high and the empty ones too low, which can close a gap.", "r²SCAN+rVV10 can give a metal moments that are too large, or that the real one lacks, and can choose the wrong order."], "caution": "Some of these results are doubtful; see the notes after them.", "structure": {"cell": {"a": 7.264, "b": 12.594, "c": 7.667, "beta": 108.46}, "sites": [["K", "2a", 0, 0, 0], ["K", "4g", 0, 0.3306, 0], ["La", "4h", 0, 0.1654, 0.5], ["Pa", "2d", 0, 0.5, 0.5], ["S", "4i", 0.2519, 0, 0.7137], ["S", "8j", 0.2305, 0.3393, 0.7124]], "relaxed_in": "r²SCAN+rVV10", "starting_structure": "a calculated one from the Alexandria database"}, "values": {"magnetic_order": "antiferromagnetic", "kind_of_order_is_decided_in_this_method": true, "net_moment_μB_per_formula_unit": 0.0, "site_moments_μB": {"La": [0.06, -0.06], "Pa": [1.11, -1.11]}, "with_spin_orbit": {"sizes_of_spin_moments_μB": {"Pa": 0.98}}, "without_it_on_the_same_k_points": {"sizes_of_spin_moments_μB": {"Pa": 1.12}}, "list_of_orders": [{"order": "the ground state's order (spins opposed in none of the Pa–Pa pairs at 7.27 Å and all at 7.67 Å)", "energy_meV_per_magnetic_atom": -7.8}, {"order": "spins opposed in 2/3 of the Pa–Pa pairs at 7.27 Å and none at 7.67 Å", "energy_meV_per_magnetic_atom": -4.7}, {"order": "spins opposed in 2/3 of the Pa–Pa pairs at 7.27 Å and all at 7.67 Å", "energy_meV_per_magnetic_atom": -4.5}, {"order": "parallel spins", "energy_meV_per_magnetic_atom": 0}]}, "ground_state": {"method": "r²SCAN+rVV10", "program": "dft", "energy_above_hull_meV_per_atom": 40}, "notes_on_the_results": {"notes": ["By their coarse meshes of k-points, the list's energies can be several meV off.", "Spins are parallel out to 7.27 Å, and opposed in all of the Pa–Pa pairs at 7.67 Å and in all at 8.73 Å. The spins form alternating (001) layers, 7.3 Å apart. With its spins parallel, the net moment is 1.70 μB per formula unit, which counts the spin outside the spheres too.", "This is the lowest state found from seven collinear starts. The list's distances and energies, per Pa, are from rougher runs with fewer k-points, on the structure relaxed from parallel spins. With the full k-points, and relaxed only where that promised a gain, this state lies 8.9 meV per Pa below parallel spins. Relaxing this order promised next to no gain, so its structure is the one to which the parallel start relaxed. The list leaves out further states, from +0.9 up."]}}